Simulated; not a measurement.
{"property": "how strain changes a hop's barrier", "host": "In0.5Ga0.5As ordered in (001) planes", "formula": "InGaAs2", "defect": "an interstitial C", "symbol": "C_i", "method": "Plane-wave PAW DFT, in a supercell of 256 sites with one k-point away from Γ, Gaussian smearing of 0.01 eV and no symmetry, at 0 K and without vibrations, dispersion or spin–orbit coupling. The starts are the lowest form and the highest saddle of the lowest path for long-range travel that a search with elastic bands had found in r²SCAN, without strain and with an older build. r²SCAN relaxed the atoms to 0.005 eV/Å without strain, and to 0.01 at each strain of the series. The saddle, to twice those forces, came from a minimum-mode search that tested its curvature and order once but not its ends, and was mostly followed by relaxations across that mode and our own Newton steps along it. HSE06 and PBEsol each moved the atoms again, without strain. Each method has its own lattice and elastic constants, and its cutoff's middle is 450 eV in r²SCAN, 390 eV in HSE06 and 390 eV in PBEsol. Each relaxed cell was searched for lower electronic states. A strained one starts from the unstrained structure and magnetic order, so another form may come lower under strain. Dipoles come from the stress less the perfect supercell's, averaged over the defect's own symmetry. Charged formation energies have Kumagai and Oba's correction, with r²SCAN's static permittivity and its slope in the strain. Their dipoles take the band edge's own slope, in place of the program's estimated offset. A barrier is a plain difference of energies.", "known_error": "This kind missed its check against measurements. The main methods missed five measured migration volumes, all small, by 93% of their mean size on average. Only one was in a host with a gap, germanium, where r²SCAN has the right sign but over twice the size. No saddle's anisotropy was checked. A migration volume can depend on the supercell's size, mostly in oxides and Ge. In r²SCAN a larger supercell changed 13 of 77 migration volumes by over 10% and 0.5 Å³, with a median of 19% among those. Ten of them were among the 32 in oxides, and two among the five in Ge.", "definitions": "Strain and stress are positive in tension. The conventional cell's a lies along x and its b in the plane of x and y, and tensors are listed as xx, yy, zz, yz, xz and xy. The elastic dipole is minus the formation energy's slope in the strain, with the atoms' chemical potentials fixed. The relaxation volume is that energy's slope in the pressure, where 1 Å³ is 6.24 meV/GPa. It's the crystal's change of volume at a fixed number of sites. An atom's listed neighbours are only its nearest, and may leave out bonds that are over about a tenth longer. This ordered cell's [1 0 0] is zinc blende's [1 1 0]. A charged defect's values depend on where its electrons go, and have the Fermi level tied to the valence band's top unless they name the conduction band. Where a strain splits either edge, dipoles and slopes take its mean. The barrier is the saddle's energy over the lowest form's, which needn't lie beside it, and leaves out the defect's formation. The migration dipole is the saddle's less the mean over the lowest form's orientations, and a positive migration volume means that pressure raises the barrier. Under biaxial strain the crystal is a film on the named plane with a free face, and under uniaxial stress a bar along the named direction with free sides, both by linear elasticity. Slopes are for the printed orientation under each equivalent plane or direction. The series takes at each sign the one that lowers the energy most, as if the defect could turn, and does so for the form and the saddle separately, so it gives the easiest copy of this hop, which needn't be enough for long-range travel. The barrier's slopes hold only while a strain splits the lowest form's orientations by less than kT.", "notes": ["Another saddle on the path lay within 0.15 eV of this one, and could become the highest under strain.", "This charge needn't be the stable one at a given Fermi level.", "Without strain, one such path runs only within one plane, or any equivalent one, and the search found none as low that spreads further."], "host_crystal": {"space_group": "P-4m2", "a_b_c_Å": {"r²SCAN": [4.153, 4.153, 5.922], "HSE06": [4.16, 4.16, 5.926], "PBEsol": [4.144, 4.144, 5.903]}, "volume_per_atom_Å3": {"r²SCAN": 25.54, "HSE06": 25.64, "PBEsol": 25.35}, "bulk_modulus_GPa": {"r²SCAN": 64, "HSE06": 64, "PBEsol": 61}, "elastic_constants_in_r²SCAN_GPa": {"C11": 118, "C12": 25, "C13": 48, "C33": 99, "C44": 46, "C66": 24}, "band_gap_eV": {"r²SCAN": 0.3, "HSE06": 0.61}, "gap_under_pressure_meV_per_GPa": {"r²SCAN": 96.0, "HSE06": 103.9}}, "lowest_form": {"charge": 2, "net_spin_μB": 0, "structure_in_r²SCAN": {"point_group_within_0.04_Å": "2", "in_words": "One C has 2 As at 1.89 Å and 1 Ga at 1.92 Å, and lies 1.06 Å from a site of Ga, which in the perfect crystal has 4 neighbours at a mean 2.48 Å. One Ga has 1 C at 1.92 Å and 2 As at 2.37 Å, and lies 0.86 Å from a site of Ga, which in the perfect crystal has 4 neighbours at a mean 2.48 Å. The host's other largest moves are As by 0.37 Å, As by 0.37 Å, As by 0.37 Å and As by 0.37 Å.", "nearest_atoms_Å": ["Ga -0.68 0.68 0.00", "C 0.68 -0.68 0.00", "As 2.08 -0.25 -1.19", "As 0.25 -2.08 1.19", "As -2.47 0.20 -1.47", "As -0.20 2.47 1.47"]}, "Bader_charges_and_volumes_in_r²SCAN": "C -1.11 e and 16.3 Å³; Ga +0.90 e and 17.5 Å³; the perfect host's As -0.80 e and 30.9 Å³; the perfect host's Ga +0.78 e and 17.3 Å³; the perfect host's In +0.83 e and 22.9 Å³", "elastic_dipole_eV": {"r²SCAN": [11.6, 11.6, -0.5, 1.9, 1.9, -5.8], "HSE06": [11.6, 11.6, -0.5, 2.3, 2.3, -5.9]}, "relaxation_volume_Å3": {"r²SCAN": 19.4, "HSE06": 19.5}, "relaxation_volume_with_the_Fermi_level_at_the_conduction_band_Å3": {"r²SCAN": 50.2, "HSE06": 52.8}}, "saddle": {"charge": 2, "net_spin_μB": 0, "structure_in_r²SCAN": {"point_group_within_0.04_Å": "1", "in_words": "One C lies between the sites, with 1 As at 1.77 Å and 1 Ga at 1.90 Å. One Ga has 1 C at 1.90 Å, 2 As at 2.38 to 2.42 Å and 1 As at 2.63 Å, and lies 0.72 Å from a site of Ga, which in the perfect crystal has 4 neighbours at a mean 2.48 Å. The host's other largest moves are As by 0.51 Å, Ga by 0.45 Å, As by 0.37 Å and In by 0.33 Å.", "nearest_atoms_Å": ["Ga -0.30 -0.82 -0.35", "C 0.30 0.82 0.35", "As 0.16 2.38 1.19", "As -0.03 -2.62 1.18", "As -2.22 -0.30 -1.73", "As 1.97 -0.04 -1.44", "In 2.36 1.92 2.87", "Ga 0.10 4.37 -0.45"]}, "Bader_charges_and_volumes_in_r²SCAN": "C -0.91 e and 18.4 Å³; Ga +0.90 e and 16.4 Å³", "elastic_dipole_eV": {"r²SCAN": [7.6, 16.7, 2.9, -0.6, 1.7, 2.7], "HSE06": [7.8, 16.9, 3.0, -1.2, 1.8, 2.7]}, "relaxation_volume_Å3": {"r²SCAN": 23.1, "HSE06": 23.5}, "relaxation_volume_with_the_Fermi_level_at_the_conduction_band_Å3": {"r²SCAN": 53.9, "HSE06": 56.7}}, "hop": {"largest_moves_between_its_ends": "C by (-0.4, 0.6, 1.3) Å, As by (-0.8, 0.7, 0.3) Å and Ga by (0.8, 0.4, 0.1) Å", "barrier_eV": {"r²SCAN": 0.95, "HSE06": 1.05, "PBEsol": 1.01}, "migration_dipole_eV": {"r²SCAN": [-3.9, 5.1, 3.4, -0.6, 1.7, 2.7], "HSE06": [-3.9, 5.3, 3.4, -1.2, 1.8, 2.7], "PBEsol": [-3.5, 4.8, 3.5, -0.4, 1.4, 2.3]}, "migration_volume_Å3": {"r²SCAN": 3.7, "HSE06": 4.0, "PBEsol": 4.0}, "slopes_of_the_barrier": {"meV_per_%_of_biaxial_strain": {"(0 0 1)": {"r²SCAN": 21, "HSE06": 18, "PBEsol": 23}}, "meV_per_%_of_strain_under_uniaxial_stress": {"[1 0 0]": {"r²SCAN": 56, "HSE06": 56, "PBEsol": 55}, "[0 1 0]": {"r²SCAN": -35, "HSE06": -38, "PBEsol": -35}}}, "classical_rates_with_an_assumed_prefactor_of_1e13_per_s": {"at_400_°C": {"log10_of_hops_per_s": {"r²SCAN": 5.9, "HSE06": 5.1, "PBEsol": 5.5}, "factor_at_1_GPa_of_pressure": {"r²SCAN": 0.67, "HSE06": 0.65, "PBEsol": 0.65}, "range_of_the_methods_in_decades": 0.8}}}, "agreement_of_the_methods": "Each of the defect's volumes and slopes has 2 to 3 methods. Of the 8 that aren't close to zero, they agree on every sign, and their range is a median 5% of the largest size.", "series_in_r²SCAN": {"hydrostatic_pressure": {"volume_change_%": [-1.5, 0.0, 1.5], "pressure_GPa": [1.0, 0.0, -0.92], "lowest_form": {"mean_distance_from_C_to_its_2_nearest_As_Å": [1.884, 1.888, 1.892]}, "saddle": {"mean_distance_from_C_to_its_1_nearest_As_Å": [1.766, 1.768, 1.769]}, "barrier_eV": [0.975, 0.952, 0.931]}, "biaxial_strain_on_(0 0 1)": {"strain_%": [-2.0, -1.0, 0.0, 1.0, 2.0], "stress_GPa": [-2.09, -1.0, 0.0, 0.94, 1.8], "volume_change_per_unit_strain": 1.04, "lowest_form": {"mean_distance_from_C_to_its_2_nearest_As_Å": [1.883, 1.886, 1.888, 1.891, 1.894]}, "saddle": {"mean_distance_from_C_to_its_1_nearest_As_Å": [1.768, 1.767, 1.768, 1.768, 1.767]}, "barrier_eV": [0.913, 0.932, 0.952, 0.974, 0.997]}, "uniaxial_stress_along_[1 0 0]_unless_another_is_named": {"strain_%": [-1.0, 0.0, 1.0], "stress_GPa": [-0.98, 0.0, 0.93], "volume_change_per_unit_strain": 0.51, "lowest_form": {"mean_distance_from_C_to_its_2_nearest_As_Å": [1.887, 1.888, 1.89]}, "saddle": {"direction": ["[1 0 0]", null, "[0 1 0]"], "mean_distance_from_C_to_its_1_nearest_As_Å": [1.768, 1.768, 1.768]}, "barrier_eV": [0.898, 0.952, 0.92]}}, "run_times": ["r²SCAN relaxation and search for lower states of the perfect supercell, in the DFT code (256 atoms): 312 s on 32 vCPUs (AMD EPYC).", "r²SCAN relaxation and search for lower states, in the DFT code (257 atoms): 977 s on 32 vCPUs (AMD EPYC).", "r²SCAN relaxations and searches for lower states under strain of the perfect supercell, in the DFT code, 4 runs (256 atoms): 576 to 941 s each on 32 vCPUs (AMD EPYC).", "r²SCAN relaxations and searches for lower states under strain, in the DFT code (257 atoms): 9,961 s on 32 vCPUs (AMD EPYC).", "r²SCAN saddle search and search for lower states, in the DFT code (257 atoms): 3,116 s on 32 vCPUs (AMD EPYC).", "r²SCAN saddle searches and searches for lower states under strain, in the DFT code (257 atoms): 8,613 s on 32 vCPUs (AMD EPYC).", "HSE06 relaxation and search for lower states of the perfect supercell, in the DFT code (256 atoms): 104 s on one H200.", "HSE06 relaxation and search for lower states, in the DFT code (257 atoms): 147 s on one H200.", "HSE06 saddle search and search for lower states, in the DFT code (257 atoms): 178 s on one H200.", "PBEsol relaxation and search for lower states of the perfect supercell, in the DFT code (256 atoms): 207 s on 32 vCPUs (AMD EPYC).", "PBEsol relaxation and search for lower states, in the DFT code (257 atoms): 333 s on 32 vCPUs (AMD EPYC).", "PBEsol saddle search and search for lower states, in the DFT code (257 atoms): 779 s on 32 vCPUs (AMD EPYC)."]}